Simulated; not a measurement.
{"formula": "YScAs", "space_group": "I4/mmm", "property": "magnetic ordering temperature, exchange couplings and magnons", "method": {"name": "r²SCAN linear response, with a classical Monte Carlo", "program": "The DFT code and UppASD 6.0.2"}, "notes": ["The spins are turned slightly, with all the electrons free to relax, and the energy is mapped on E = −Σ J e·e over pairs of unit vectors, so a positive J favours parallel spins.", "The Curie–Weiss temperature is much rougher than an ordering temperature, and can have the wrong sign where couplings compete.", "A coupling's neighbours are the number of such pairs that an atom of its first site has, on average.", "The remaining notes are on the crystal's structure and ground state.", "r²SCAN can give a metal moments that are too large, or that the real one lacks, and can choose the wrong order."], "caution": "Some of these results are doubtful; see the notes after them.", "structure": {"cell": {"a": 4.133, "c": 15.734}, "sites": [["Y", "4e", 0, 0, 0.1784], ["Sc", "4c", 0, 0.5, 0], ["As", "4e", 0, 0, 0.3711]], "relaxed_in": "r²SCAN", "starting_structure": "a calculated one from the Alexandria database"}, "values": {"curie_temperature_K": 243, "mean_field_temperature_K": 510, "curie_weiss_temperature_K": 510, "model_keeps_the_order": true, "magnon_bandwidth_meV": 606, "mean_spins_with_what_they_induce_μB": {"Sc": 1.3}, "chief_couplings": [{"pair": "Sc–Sc", "distance_Å": 2.92, "neighbours": 4, "J_meV": 40.6}, {"pair": "Sc–Sc", "distance_Å": 4.13, "neighbours": 2, "J_meV": -30.1}, {"pair": "Sc–Sc", "distance_Å": 4.13, "neighbours": 2, "J_meV": 8.1}, {"pair": "Sc–Sc", "distance_Å": 6.54, "neighbours": 8, "J_meV": 2.5}, {"pair": "Sc–Sc", "distance_Å": 7.87, "neighbours": 2, "J_meV": 2.7}, {"pair": "Sc–Sc", "distance_Å": 9.24, "neighbours": 4, "J_meV": -2.9}, {"pair": "Sc–Sc", "distance_Å": 9.24, "neighbours": 4, "J_meV": -1.1}, {"pair": "Sc–Sc", "distance_Å": 10.23, "neighbours": 8, "J_meV": -1.6}, {"pair": "Sc–Sc", "distance_Å": 10.23, "neighbours": 8, "J_meV": 0.0}]}, "ground_state": {"method": "r²SCAN", "program": "dft", "energy_above_hull_meV_per_atom": 47, "magnetic_order": "ferromagnetic"}, "notes_on_the_results": {"notes": ["In this calculation it is a metal. The moments on Y (0.48 μB) and As (0.11 μB) count as induced, and not as spins. Induced moments are by Hirshfeld's partitioning.", "All of one atom's couplings add up to: Sc +132 meV. The model fades them out between 12 and 24 Å, and each sum is of the faded ones, though the chief couplings are given whole.", "In the model this order is stable against every small turn, so no spiral, canting or other order lies lower.", "Couplings that oppose this order cancel 46% of those that favour it. The Monte Carlo's figure is sensitive to errors in that share.", "The magnons are from linear spin-wave theory without anisotropy, and the stiffness D of ħω = Dq² is 268 meV Å², the geometric mean of three principal values that run from 240 to 320. That is an exchange stiffness A of 2.1 pJ/m. But the long waves depend too much on distant couplings for that to be given as a value. The higher magnons would be broadened by the electrons' spin flips.", "The response is on a k-mesh of 864 points, with a smearing of 0.1 eV.", "A metal's distant couplings converge slowly. In our test on 142 metals of up to 16 atoms, by the force theorem, a k-mesh 1.5 times as fine, with the couplings faded out by 36 Å, changed the mean-field temperature by a median 1%. It changed those stiffnesses and magnon speeds that we would give as values by a median 3%, and one in ten by over 14%, and it reversed the order's stability against small turns in 9 of the metals.", "The remaining notes are on the crystal's structure and ground state.", "Another structure of this formula, one from Alexandria in space group P4/nmm, lies 19 meV per atom below the crystal."]}, "run_times": {"this_property": ["r²SCAN single point (6 atoms, 147 k-points, spin-polarised, light settings): 6 s on 4 vCPUs (AMD EPYC).", "r²SCAN single point with exchange couplings (6 atoms, 864 k-points, spin-polarised): 5.9 min on 8 vCPUs (Intel Xeon).", "UppASD, classical Heisenberg Monte Carlo temperature scan with the model's ground state and spin waves (2 spins and 842 couplings per cell, supercells of some thousands of spins): 7.3 min on 2 vCPUs (AMD EPYC).", "Together these used 62 vCPU-minutes."]}}